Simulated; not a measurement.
{"formula": "LaY6In", "space_group": "P4/mmm", "property": "Bader charges", "method": {"name": "r²SCAN, with Bader's analysis of the density", "program": "our DFT code", "known_error": "In our tests on over 100 crystals, our DFT code's and VASP's mean charges of an element differed by 0.01 e in the median, and by about 0.3 e at most, in perchlorates, where our DFT code's match a calculation with all the electrons."}, "notes": ["Sites are numbered by element in the order of the structure's list, and are given only where an element's atoms differ by 0.05 e or more.", "A Bader charge is not an oxidation state: in a salt it's usually smaller, and in an alloy it also counts how the atoms share the space.", "Our own script averages the atoms' charges, and gives any maximum of the density on a bond between two like atoms of a non-metal or metalloid to those atoms.", "Electrons between the atoms, as in an electride, count as an atom's unless the density has a maximum there.", "The remaining notes are on the crystal's structure and ground state.", "r²SCAN can give a metal moments that are too large, or that the real one lacks, and can choose the wrong order."], "caution": "The crystal's structure or ground state is in some doubt; see the notes after the results.", "structure": {"cell": {"a": 5.048, "c": 9.992}, "sites": [["La", "1a", 0, 0, 0], ["Y", "1c", 0.5, 0.5, 0], ["Y", "1d", 0.5, 0.5, 0.5], ["Y", "4i", 0, 0.5, 0.2602], ["In", "1b", 0, 0, 0.5]], "relaxed_in": "r²SCAN", "starting_structure": "a calculated one from the Alexandria database"}, "values": {"mean_charges_e": {"La": -0.31, "Y": 0.47, "In": -2.26}, "charges_of_unlike_sites_e": {"Y1": 0.31, "Y2": 0.29, "Y3": 0.56}, "mean_basin_volumes_Å3": {"La": 38.1, "Y": 28.0, "In": 46.3}, "electrons_outside_the_atoms_per_formula_unit": 0.26}, "ground_state": {"method": "r²SCAN", "program": "our DFT code", "energy_above_hull_meV_per_atom": 81, "magnetic_order": "ferrimagnetic", "kind_of_order_is_decided_in_this_method": false}, "notes_on_the_results": {"notes": ["The density has maxima away from the nuclei, whose 0.26 electrons per formula unit belong to no atom.", "The remaining notes are on the crystal's structure and ground state.", "The magnetic order is undecided, since the lowest states are too close to rank with confidence.", "In its magnetic order, a distortion shifts atoms by up to 0.04 Å, which is averaged out in the structure that is given."]}, "run_times": {"this_property": ["Our DFT code, r²SCAN single point with Bader charges (8 atoms, 400 k-points, spin-polarised): 3.1 min on 4 vCPUs (AMD EPYC)."]}}